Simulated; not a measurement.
{"formula": "Y2Ge2O7", "space_group": "Fd-3m", "property": "point defect", "of": {"defect": "Ge vacancy"}, "method": {"name": "HSE06 supercell at one k-point, with the atoms held where r²SCAN left them after a search in PBEsol, and corrected for its size", "program": "VASP 6.6.1, with our DFT code for the band gap and the permittivities, and pydefect 0.10.1 for the correction", "known_error": "This sort of defect wasn't checked systematically, but donors' levels deeper than 0.1 eV were 0.3 eV from measured ones on average, and anion vacancies' 0.5 eV; it binds localised holes less deeply than our study in r²SCAN, by up to 2 eV in the widest gaps."}, "notes": ["VASP then ran HSE06 on six of the defect's structures and on the perfect cell, with the atoms held. Those are the states that were stable in r²SCAN or might become so, and the hybrid hasn't tested any other charge. The valence-band top is the perfect cell's highest level, moved by r²SCAN's step from its k-point to the true top, and the gap of 5.2 eV is HSE06's by our DFT code.", "At a charge of −2 or above, the vacancy's holes can bond the anions around it in many ways. So further starting structures brought those anions together, or moved one towards the empty site. The most promising new structures, if any, were also relaxed in r²SCAN, and count where it finds them clearly lower. A still lower one isn't ruled out.", "Only the nearest neighbours are listed, so longer bonds may be left out.", "The remaining notes are on the crystal's structure and ground state.", "The gap in r²SCAN is typically 20 to 30% too narrow, by our tests."], "caution": "Some of these results are doubtful; see the notes after them.", "values": {"host_band_gap_eV": 5.19, "stable_charges": null, "transition_levels": [{"charges": "+3/0", "above_valence_band_eV": null, "below_conduction_band_eV": null}, {"charges": "0/-4", "above_valence_band_eV": null, "below_conduction_band_eV": null}]}, "structure": {"origin_choice": 2, "cell": {"a": 9.915}, "sites": [["Y", "16c", 0, 0, 0], ["Ge", "16d", 0.5, 0.5, 0.5], ["O", "8a", 0.125, 0.125, 0.125], ["O", "48f", 0.4236, 0.125, 0.125]], "relaxed_in": "r²SCAN", "starting_structure": "a calculated one from the Materials Project"}, "ground_state": {"method": "r²SCAN", "program": "our DFT code", "energy_above_hull_meV_per_atom": 0, "magnetic_order": "none"}, "notes_on_the_results": {"notes": ["Charges from +4 to −4 were calculated, in a supercell of 88 atoms whose images lie 9.9 Å apart. There, at one mean-value k-point, away from Γ, VASP relaxed 67 defect structures with PBEsol, and then, with r²SCAN, the best at each charge that the defect held. A relaxation stops, often at its first step in the second functional, once it is predicted to gain under 4 meV more in the first or 8 meV in the second, and that gain is counted. One that runs out of steps may have up to 50 meV left. The size correction (after Kumagai and Oba) uses a static permittivity of 16.7.", "As the Fermi level rises through the gap, the defect's charge seems to go from +3 to 0, then −4. (+3/0) isn't settled: at a charge of +2, a further electron may well be held like the one before it, but this method can't show by how much. The charge of 0 may not be stable at all, since the state at a charge of +1 may lie lower. (0/−4) isn't settled: at a charge of −2, a further hole may well be held like the one before it, but this method can't show by how much. The charge of 0 may not be stable at all, since the state at a charge of −2 may lie lower.", "Counting from the valence-band top, the study from r²SCAN's energies, in the same gap, has (+3/0) unsettled at 1.24 eV; (0/−3) unsettled at 2.35 eV; (−3/−4) at 2.67 eV. That study's energy at a charge of −3 isn't plain r²SCAN's, whose self-interaction tends to spread a carrier. The trapped hole's energy is taken from its orbital, as calculated in the same structure without that carrier. Not all of that study's levels are settled.", "At a charge of −4, its 6 nearest O (at first 1.91 Å away) move about 0.2 Å outwards. At a charge of 0, one O atom nearby moves 1.7 Å, into the empty site, and then has 2 O at 1.45 Å. At a charge of +3, with one unpaired electron and 83% of the atoms' spin on two O, one O atom nearby moves 1.8 Å, into the empty site, and then has 2 O at 1.43 to 1.45 Å, while one other O atom moves 0.9 Å, and 5 atoms have between them formed 3 O–O bonds of 1.37 to 1.45 Å.", "At a charge of +3, HSE06 leaves a force of 2.1 eV/Å, net of any in the perfect cell, on an atom, so that state might gain up to some tenths of an eV by relaxing. With self-interaction taken out, the study in r²SCAN traps a hole 2.67 eV from the valence-band top, at a charge of −3. Methods can differ by half an eV or more on such a carrier, even on one structure.", "These further numbers aren't settled. By HSE06's own states, at +3, 0, −1, −3 and −4, (+3/0) lies 1.28 eV above the valence-band top, and (0/−4) lies 2.48 eV above the valence-band top.", "The study in r²SCAN has these doubts, which the hybrid hasn't tested. With the Fermi level at the conduction-band bottom, Y on Ge's site and a distant vacancy of Y together cost 2.2 eV less, so there this vacancy may turn into such a pair.", "HSE06 often makes so wide a gap too narrow, by a few tenths of an eV or, in the widest, by over 2 eV, so levels may lie further from one edge or both than is given, and one just inside the true gap may be missed."]}, "run_times": {"this_property": ["Our DFT code, r²SCAN single point (22 atoms, 4×4×4 k-mesh): 6 s on 4 vCPUs (Intel Xeon 6975P-C).", "Our DFT code, HSE06 single point with band energies, 2 runs (22 atoms, 3×3×3 k-mesh, bands at 1 k-point): 18 to 24 s each on 16 vCPUs (AMD EPYC).", "Our DFT code, r²SCAN single point with band energies (22 atoms, 4×4×4 k-mesh, bands at 4 k-points): 7 s on 4 vCPUs (Intel Xeon 6975P-C).", "Our DFT code, r²SCAN DFPT Γ-point phonons, permittivity and Born charges with their ground state (22 atoms, 4×4×4 k-mesh, further k-points of its own for the field's response): 7.3 min on 4 vCPUs (AMD EPYC 7R43).", "pydefect, finite-size charge corrections, 79 runs: 1 to 6 s each on 4 vCPUs, summing to 3.1 min.", "Its runs, timed or not, include those on the perfect crystal, and the semilocal search for the defect's structures."]}}